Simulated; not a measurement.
{"material": "amorphous Si₇₃Ca₂₇ oxide", "nominal_atomic_percent": {"Ca": 9.89, "O": 63.37, "Si": 26.74}, "how_its_cells_were_made": "The learned potential PET-MAD-S 1.6 cooled 6 melts of about 101 atoms (starting temperature 3500 to 4300 K) at 77 to 95 K/ps, with its pressure corrected to DFT's, to 45% of their starting temperature, and then to 300 K in a few ps. VASP, in r²SCAN+rVV10 without spin, then relaxed each glass's atoms and volume at 0 K. Springs kept the hot anions from pairing. So fast a quench leaves more disorder than a real glass has, and the composition may really crystallise or unmix.", "cell": "Number 5 of 6. One cell's values scatter about the glass's.", "atoms_in_the_cell": {"Ca": 10, "O": 64, "Si": 27}, "structure": {"method": "A learned potential's quench, last relaxed in r²SCAN+rVV10 by our DFT code.", "cubic_cell_side_angstrom": 11.238, "positions_angstrom": {"Ca": [[8.12, 3.62, 4.18], [5.83, 0.78, 2.05], [9.72, 3.55, 0.49], [7.51, 6.38, 6.47], [5.78, 7.79, 8.74], [10.99, 9.2, 2.88], [7.66, 0.67, 10.05], [10.45, 6.04, 4.94], [7.64, 6.69, 2.57], [10.25, 11.1, 6.39]], "O": [[3.86, 7.82, 1.99], [4.92, 4.37, 0.73], [6.95, 1.43, 4.08], [7.39, 10.72, 0.75], [2.43, 8.25, 6.61], [2.42, 3.46, 0.88], [9.36, 4.66, 9.49], [9.19, 5.55, 1.51], [5.06, 7.41, 6.6], [1.35, 8.24, 9.8], [6.28, 2.01, 0.19], [11.08, 6.95, 2.95], [11.17, 3.63, 8.04], [2.12, 5.99, 11.1], [9.19, 2.35, 2.33], [9.31, 0.15, 3.98], [4.81, 8.17, 10.65], [3.32, 7.05, 4.53], [8.32, 5.97, 4.45], [7.08, 4.09, 6.17], [0.45, 1.96, 6.08], [11.01, 7.11, 0.29], [3.02, 1.01, 1.7], [3.41, 1.56, 4.95], [0.64, 9.83, 7.79], [11.15, 10.46, 10.35], [10.42, 3.78, 4.63], [3.02, 5.83, 6.94], [4.35, 10.17, 1.18], [6.23, 10.66, 8.11], [6.06, 1.75, 6.93], [6.66, 3.8, 2.22], [1.78, 3.43, 4.22], [9.86, 5.83, 7.11], [2.42, 10.56, 9.59], [0.36, 5.93, 9.18], [0.18, 1.48, 3.54], [1.34, 1.39, 8.47], [4.8, 10.85, 5.93], [4.06, 4.08, 5.35], [4.91, 4.0, 7.79], [2.16, 10.71, 5.82], [7.6, 8.51, 7.5], [9.62, 1.44, 10.7], [3.18, 1.71, 10.38], [10.38, 0.03, 1.59], [7.79, 10.63, 5.82], [4.24, 3.16, 3.02], [2.73, 5.51, 2.42], [2.43, 3.34, 7.24], [6.99, 10.23, 3.27], [3.94, 0.83, 8.08], [0.81, 1.51, 0.27], [7.45, 4.39, 10.99], [5.16, 5.8, 3.07], [3.69, 10.6, 3.58], [8.83, 8.7, 2.15], [8.82, 10.91, 8.13], [7.04, 5.91, 8.76], [1.66, 9.89, 1.94], [6.33, 8.41, 1.57], [7.25, 3.23, 8.7], [0.09, 9.21, 5.35], [0.35, 4.83, 1.4]], "Si": [[10.01, 1.09, 2.79], [3.63, 4.35, 6.89], [5.1, 4.35, 2.36], [5.25, 0.42, 7.26], [1.34, 9.39, 6.34], [7.73, 4.65, 9.4], [0.89, 6.83, 10.4], [10.48, 5.09, 8.36], [3.72, 6.65, 3.04], [7.53, 9.55, 1.83], [3.34, 3.04, 4.37], [6.34, 3.31, 7.32], [3.02, 10.62, 2.07], [1.95, 4.96, 1.11], [7.66, 10.08, 7.4], [2.35, 1.9, 0.53], [6.34, 3.54, 0.55], [4.83, 8.61, 0.91], [10.77, 0.51, 0.04], [3.57, 7.17, 6.16], [3.48, 11.2, 5.05], [10.63, 6.21, 1.62], [7.66, 0.04, 4.33], [1.03, 9.76, 9.4], [1.02, 2.63, 7.47], [0.35, 2.73, 4.58], [2.73, 0.83, 9.12]]}}, "density": {"method": "The volume that VASP's r²SCAN+rVV10 gave after the learned potential's quench.", "known_error": "It was 4% from the measured density (root mean square) in 45 oxide glasses and dense films.", "g_per_cm3": 2.55}, "thermal_conductivity": {"method": "Calculated by the harmonic theory of Allen and Feldman, in r²SCAN+rVV10 without spin, by our plane-wave PAW DFT code. That relaxed the cell's atoms again at its volume, to 0.003 eV/Å, and found its force constants by perturbation theory, at 500 eV and Γ. They were interpolated to 4×4×4 wavevectors, with the long-ranged forces of the Born charges. A mode's diffusivity sums its couplings to the others by the heat flux, and we gave that sum's delta function a Gaussian's standard deviation of 1.3 meV, which is four spacings of the lower half of the modes. The modes have Bose–Einstein statistics, and the structure is frozen at every temperature. Anharmonicity, the long free paths of sound waves, any electrons' heat and a film's interfaces are left out.", "known_error": "It usually reads low, and it failed its check on films. For about 55 bulk oxide glasses at room temperature, it gave a median 0.8 of the measured value, and 0.65 to 1.1 for eight in ten. About a quarter of those were measured as diffusivities, which we multiplied by our own heat capacities. For 19 oxide and nitride films the median was 0.8 too, but that range was 0.5 to 1.6, and it predicted the changes between one laboratory's films no better than assuming none. In–Zn and In–Ga–Zn oxides read 0.45 to 0.75, and no oxide of Hf or Zr could be checked. Other temperatures are nearly unchecked, and the cold values can be much lower still, as Si₃N₄'s was at 100 K.", "at_300_k_w_per_m_k": 0.88, "along_x_y_and_z_at_300_k_w_per_m_k": [0.773, 0.878, 0.988], "by_temperature_w_per_m_k": {"100 K": 0.458, "150 K": 0.627, "200 K": 0.741, "250 K": 0.821, "300 K": 0.88, "400 K": 0.959, "500 K": 1.01, "600 K": 1.04}}, "dielectric_response": {"method": "Perturbation theory in r²SCAN+rVV10 by our DFT code, on a shifted 2×2×2 mesh, with the ions' part from the harmonic modes at Γ. One soft mode can dominate that part in a cell.", "known_error": "These weren't themselves checked against measurements. In 356 oxide cells both constants were a median 2% above those of a method in VASP, whose static constant erred by about 25% against measured oxides. That one was 1.6 to 1.8 times too high for five of nine films with much La or Zr, and only 0.4 to 0.6 of the four highest measured constants, those of Nb₂O₅, SrTa₂O₆, LaLuO₃ and a bismuth borate.", "electronic_dielectric_constant": 2.44, "static_dielectric_constant": 5.81, "mean_born_charges_e": {"Ca": 2.32, "O": -1.7, "Si": 3.16}}, "run_times": ["r²SCAN+rVV10 relaxation, perturbation theory with a field and Allen–Feldman sums in our DFT code (101 atoms): 435 s on 16 vCPUs (AMD EPYC)."]}